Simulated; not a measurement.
{"formula": "BaCuF4", "space_group": "I4/mcm", "property": "magnetic ordering temperature, exchange couplings and magnons", "method": {"name": "r²SCAN+U (U = 3 eV on Cu) fit to collinear orders' energies, with a classical Monte Carlo", "program": "The DFT code and UppASD 6.0.2", "known_error": "Our tests had too few crystals with such spins to give its error."}, "notes": ["These values belong to the calculated collinear order, which may well not be the real one, and another order would have others.", "The couplings are from the energies of collinear orders, with the relaxed crystal held. 14 runs were made, in cells of up to 24 atoms. The k-meshes have 30 to 75 points.", "The Curie–Weiss temperature is much rougher than an ordering temperature, and can have the wrong sign where couplings compete.", "With the same couplings, quantum spins S would have mean-field and Curie–Weiss temperatures (S + 1)/S times as large as these classical ones.", "With a U the couplings and magnons may still be too strong. Classical spins order too low, which can hide that in the temperature.", "The remaining notes are on the crystal's structure and ground state.", "In our tests on five chlorides and bromides, the gap in r²SCAN with a U was up to 1.5 eV too narrow. We have tested no fluoride, whose gap may be several eV too narrow.", "r²SCAN+U can choose the wrong magnetic order, or give one to a crystal that really has none."], "caution": "The crystal's structure or ground state is in some doubt; see the notes after the results.", "values": {"neel_temperature_K": null}, "structure": {"cell": {"a": 5.977, "c": 10.983}, "sites": [["Ba", "4a", 0, 0, 0.25], ["Cu", "4d", 0, 0.5, 0], ["F", "16l", 0.1604, 0.6604, 0.1199]], "relaxed_in": "r²SCAN+U (U = 3 eV on Cu)", "starting_structure": "a calculated one from the Alexandria database"}, "ground_state": {"method": "r²SCAN+U", "program": "dft", "energy_above_hull_meV_per_atom": 28, "magnetic_order": "antiferromagnetic", "kind_of_order_is_decided_in_this_method": false}, "notes_on_the_results": {"notes": ["Without a U, this fit gave KCuF₃ five times its measured temperature, so with spins on Cu none of the figures below is given as a value.", "They are fitted to E = −Σ J e·e over pairs of unit vectors, so a positive J favours parallel spins. There are 7 couplings, out to 8.5 Å, which take in those of longer bonds. The fit has no separate term for one bond within that reach, at 8.45 Å, so its coupling is either missing or taken in by others. The fit misses the energies by 0.00 meV per spin, where those energies span 0.43 meV per spin. The spins are Cu 1.0 μB, by the orders' net moments.", "The chief couplings in meV, each with the first atom's number of such neighbours and how their spins lie: Cu–Cu +0.01 (4 at 4.23 Å, parallel), 0.00 (2 at 5.49 Å, opposed), −0.02 (4 at 5.98 Å, parallel), −0.06 (4 at 6.93 Å, opposed), −0.04 (4 at 6.93 Å, opposed), 0.00 (8 at 8.12 Å, opposed), 0.00 (2 at 8.45 Å, parallel).", "All of one atom's couplings add up to: Cu +0.33 meV. In such a sum each counts as positive where it favours this order. In the model, parallel spins lie 0.39 meV per spin above this order, with the structure held.", "In the model this order is stable against every small turn, so no spiral, canting or other order lies lower.", "In a classical Monte Carlo (UppASD) it orders at 0.95 K, against 1.3 K in mean field. The Curie–Weiss temperature is −1.8 K for these classical spins.", "Magnons, by UppASD's linear spin-wave theory without anisotropy: their band is 0.92 meV wide, and long waves travel at 0.66 km/s in the fastest direction and 0.27 in the slowest.", "The remaining notes are on the crystal's structure and ground state.", "The crystal lies 28 meV per atom above another structure of this formula, a measured one (COD 1534092) in space group Cmc2_1.", "The magnetic order is undecided, since the lowest states are too close to rank with confidence.", "The gap depends on the order: in r²SCAN+U and on the same k-points, another state, with a net moment of 1.0 μB per formula unit, has a gap that is 0.13 eV narrower."]}, "run_times": {"this_property": ["r²SCAN+U single point, 11 runs (spin-polarised): from 14 s (12 atoms, 75 k-points) to 57 s (24 atoms, 32 k-points) on 4 vCPUs (AMD EPYC), summing to 6.9 min.", "r²SCAN+U single point, 3 runs (24 atoms, 30 k-points, spin-polarised): 13 to 19 s each on 16 vCPUs (AMD EPYC), summing to 48 s.", "UppASD, classical Heisenberg Monte Carlo temperature scan with the model's ground state and spin waves (4 spins and 56 couplings per cell, supercells of some thousands of spins): 13 s on 16 vCPUs (Intel Xeon).", "Together these used 44 vCPU-minutes."]}}